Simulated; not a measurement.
{"formula": "YTiO3F", "space_group": "C2/m", "property": "electric field gradients and quadrupole couplings", "method": {"name": "r²SCAN", "program": "dft", "known_error": "In our tests on 74 crystals, 83 quadrupole couplings of various elements lay typically 10% from the measured ones, and within 25% four times in five, though small ones can be far off."}, "notes": ["The gradients are for atoms at rest. Vzz is the tensor's principal value of largest size. A coupling is the size of eQVzz/h, for the isotope's tabulated quadrupole moment Q (Stone, IAEA, INDC(NDS)-0833, 2021). A site's number counts its element's sites in the structure's order.", "The remaining notes are on the crystal's structure and ground state.", "In a wide-gap oxide of Ti, V, Nb, Ta, Mo or W, the gap in r²SCAN is typically 0 to 15% below the measured edge of absorption, by our tests."], "structure": {"cell": {"a": 9.974, "b": 3.73, "c": 9.06, "beta": 105.25}, "sites": [["Y", "4i", 0.2376, 0, 0.1812], ["Ti", "4i", 0.384, 0, 0.5801], ["O", "4i", 0.1736, 0, 0.4306], ["O", "4i", 0.3625, 0, 0.779], ["O", "4i", 0.4256, 0, 0.3678], ["F", "4i", 0.1595, 0, 0.9232]], "relaxed_in": "r²SCAN", "starting_structure": "a calculated one, made by putting other elements into a structure from the Materials Project or the Crystallography Open Database and relaxing it with the learned potential PET-OMat"}, "values": {"sites": {"Y": {"Vzz_1e21_V_per_m2": 8.7, "asymmetry": 0.5}, "Ti": {"Vzz_1e21_V_per_m2": -1.58, "asymmetry": 0.21, "Vzz_axis": "at 67° to its shortest bond (to O)", "isotope": "49Ti", "quadrupole_coupling_size_MHz": 9.42, "highest_NQR_line_MHz": 2.01}, "O1": {"Vzz_1e21_V_per_m2": 2.12, "asymmetry": 0.36, "isotope": "17O", "quadrupole_coupling_size_MHz": 1.31, "highest_NQR_line_MHz": 0.383}, "O2": {"Vzz_1e21_V_per_m2": 1.51, "asymmetry": 0.57, "isotope": "17O", "quadrupole_coupling_size_MHz": 0.938, "highest_NQR_line_MHz": 0.266}, "O3": {"Vzz_1e21_V_per_m2": -0.74, "asymmetry": 0.22, "isotope": "17O", "quadrupole_coupling_size_MHz": 0.457, "highest_NQR_line_MHz": 0.136}, "F": {"Vzz_1e21_V_per_m2": -2.22, "asymmetry": 0.17}}}, "ground_state": {"method": "r²SCAN", "program": "dft", "energy_above_hull_meV_per_atom": 38, "magnetic_order": "none"}, "run_times": {"this_property": ["r²SCAN single point with electric field gradients (12 atoms, 240 k-points): 18 s on 4 vCPUs (AMD EPYC)."]}}